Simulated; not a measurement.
{"series": "A free film of polar orthorhombic (Pca2₁) Hf0.5Zr0.5O2 with (100) faces, at its crystal's own lattice, with 2 × (H2O taken up) on each face of the cell", "what_changes": "the thickness", "about": "These values are gathered from the members' own records, and the series may have further members that aren't given here. A pair of members is compared in the methods that have both. The methods disagree on it if two put it in opposite orders, each by more than any stated margin, and it's otherwise too close to tell if one is within that margin. Signs are counted likewise. A percentage is null where the mean size is within the margin. Agreement between methods doesn't show that they're right.", "quantities": [{"quantity": "the mean surface energy of its two faces, against free H2O at 0 K, in J/m²", "methods_and_checks": ["Single points, in VASP unless another code is named, on r²SCAN+rVV10 structures that the learned potential PET-MAD searched, at 0 K with static nuclei. One-shot HSE06 is HSE06's energy and levels on r²SCAN+rVV10's orbitals, without self-consistency. r²SCAN+rVV10's adsorption energies of water, with no vibrations, against 10 heats measured on oxides' powders: 39% off on average (our mark is 25%), and 10 are too large in size; the changes between them are 59% off (mark 50%), and 26 of 33 go the right way. This missed our marks. r²SCAN+rVV10's adsorption energies of water and ammonia, with no vibrations, against 6 from thermal desorption off single faces of TiO2 and MgO: 24% off on average (our mark is 25%), and 5 are too large in size; the changes between them are 40% off (mark 50%), and 6 of 6 go the right way. This met our marks. r²SCAN+rVV10's surface energies with water, against 7 measured on powders: 62% off on average (our mark is 25%), and 0 are too large in size; the changes between them are 92% off (mark 50%), and 13 of 17 go the right way. This missed our marks. A search with twice the effort, from another seed, found a lower form, by over 0.02 J/m², in 3 of 34 films with an ending or moved ions that keep their phase. The largest gain was 0.09 J/m², or 8% of their mean surface energy. The records give the forms so found, but a film with no such start may have missed as much."], "members": [{"member": "2 layers", "note": "Its polar shift is only rough, and can be off by up to 40% of the crystal's. It's taken from its middle cations' bonded anions alone, as the film is too thin or too rearranged for their whole cages.", "r²SCAN+rVV10": -0.082, "r²SCAN": -0.117, "PBEsol": -0.188, "LDA": -0.484, "one-shot HSE06": 0.01, "HSE06": 0.005}, {"member": "4 layers", "note": "The bare film that its change counts from is only metastable, 0.03 J/m² over one that has left the phase, in r²SCAN+rVV10.", "r²SCAN+rVV10": -0.072, "r²SCAN": -0.117, "PBEsol": -0.184, "LDA": -0.477, "one-shot HSE06": 0.008, "HSE06": 0.002}, {"member": "6 layers", "note": "The bare film that its change counts from is only metastable, 0.04 J/m² over one that has left the phase, in r²SCAN+rVV10.", "r²SCAN+rVV10": -0.069, "r²SCAN": -0.116, "PBEsol": -0.182, "LDA": -0.476, "one-shot HSE06": 0.008, "HSE06": 0.003}, {"member": "8 layers", "r²SCAN+rVV10": -0.068, "r²SCAN": -0.116, "PBEsol": -0.183, "LDA": -0.478, "one-shot HSE06": 0.008, "HSE06": 0.003}], "agreement": {"margin": 0.02, "all methods": {"on_each_member's_sign": {"agree": 0, "disagree": 0, "too_close_to_tell": 4}, "on_each_pair's_order": {"agree": 0, "disagree": 0, "too_close_to_tell": 6}}, "r²SCAN against r²SCAN+rVV10": {"on_each_member's_sign": {"agree": 4, "disagree": 0}, "on_each_pair's_order": {"agree": 0, "disagree": 0, "too_close_to_tell": 6}, "mean_difference": -0.0438, "mean_absolute_difference_as_percent_of_the_mean_size": 60.1, "mean_absolute_difference_in_changes_between_members_as_percent_of_their_mean_size": null}, "PBEsol against r²SCAN+rVV10": {"on_each_member's_sign": {"agree": 4, "disagree": 0}, "on_each_pair's_order": {"agree": 0, "disagree": 0, "too_close_to_tell": 6}, "mean_difference": -0.111, "mean_absolute_difference_as_percent_of_the_mean_size": 153.3, "mean_absolute_difference_in_changes_between_members_as_percent_of_their_mean_size": null}, "LDA against r²SCAN+rVV10": {"on_each_member's_sign": {"agree": 4, "disagree": 0}, "on_each_pair's_order": {"agree": 0, "disagree": 0, "too_close_to_tell": 6}, "mean_difference": -0.406, "mean_absolute_difference_as_percent_of_the_mean_size": 558.1, "mean_absolute_difference_in_changes_between_members_as_percent_of_their_mean_size": null}, "one-shot HSE06 against r²SCAN+rVV10": {"on_each_member's_sign": {"agree": 0, "disagree": 0, "too_close_to_tell": 4}, "on_each_pair's_order": {"agree": 0, "disagree": 0, "too_close_to_tell": 6}, "mean_difference": 0.0813, "mean_absolute_difference_as_percent_of_the_mean_size": 111.7, "mean_absolute_difference_in_changes_between_members_as_percent_of_their_mean_size": null}, "HSE06 against r²SCAN+rVV10": {"on_each_member's_sign": {"agree": 0, "disagree": 0, "too_close_to_tell": 4}, "on_each_pair's_order": {"agree": 0, "disagree": 0, "too_close_to_tell": 6}, "mean_difference": 0.076, "mean_absolute_difference_as_percent_of_the_mean_size": 104.5, "mean_absolute_difference_in_changes_between_members_as_percent_of_their_mean_size": null}}}, {"quantity": "the film's energy over the compound's usual crystal, against free H2O at 0 K, in meV per cation", "methods_and_checks": ["Single points, in VASP unless another code is named, on r²SCAN+rVV10 structures that the learned potential PET-MAD searched, at 0 K with static nuclei. One-shot HSE06 is HSE06's energy and levels on r²SCAN+rVV10's orbitals, without self-consistency. r²SCAN+rVV10's adsorption energies of water, with no vibrations, against 10 heats measured on oxides' powders: 39% off on average (our mark is 25%), and 10 are too large in size; the changes between them are 59% off (mark 50%), and 26 of 33 go the right way. This missed our marks. r²SCAN+rVV10's adsorption energies of water and ammonia, with no vibrations, against 6 from thermal desorption off single faces of TiO2 and MgO: 24% off on average (our mark is 25%), and 5 are too large in size; the changes between them are 40% off (mark 50%), and 6 of 6 go the right way. This met our marks. r²SCAN+rVV10's surface energies with water, against 7 measured on powders: 62% off on average (our mark is 25%), and 0 are too large in size; the changes between them are 92% off (mark 50%), and 13 of 17 go the right way. This missed our marks. A search with twice the effort, from another seed, found a lower form, by over 0.02 J/m², in 3 of 34 films with an ending or moved ions that keep their phase. The largest gain was 0.09 J/m², or 8% of their mean surface energy. The records give the forms so found, but a film with no such start may have missed as much."], "members": [{"member": "2 layers", "note": "Its polar shift is only rough, and can be off by up to 40% of the crystal's. It's taken from its middle cations' bonded anions alone, as the film is too thin or too rearranged for their whole cages.", "r²SCAN+rVV10": -26.3, "r²SCAN": -38.2, "PBEsol": -94.3, "LDA": -341.6, "one-shot HSE06": 74.2, "HSE06": 70.3}, {"member": "4 layers", "note": "The bare film that its change counts from is only metastable, 0.03 J/m² over one that has left the phase, in r²SCAN+rVV10.", "r²SCAN+rVV10": 9.9, "r²SCAN": 8.0, "PBEsol": -17.9, "LDA": -146.6, "one-shot HSE06": 69.2, "HSE06": 67.5}, {"member": "6 layers", "note": "The bare film that its change counts from is only metastable, 0.04 J/m² over one that has left the phase, in r²SCAN+rVV10.", "r²SCAN+rVV10": 20.4, "r²SCAN": 23.9, "PBEsol": 6.8, "LDA": -83.1, "one-shot HSE06": 68.3, "HSE06": 67.3}, {"member": "8 layers", "r²SCAN+rVV10": 25.1, "r²SCAN": 31.6, "PBEsol": 18.8, "LDA": -51.7, "one-shot HSE06": 67.7, "HSE06": 67.1}], "agreement": {"margin": 3.0, "all methods": {"on_each_member's_sign": {"agree": 0, "disagree": 4}, "on_each_pair's_order": {"agree": 0, "disagree": 3, "too_close_to_tell": 3}}, "r²SCAN against r²SCAN+rVV10": {"on_each_member's_sign": {"agree": 4, "disagree": 0}, "on_each_pair's_order": {"agree": 6, "disagree": 0}, "mean_difference": -0.95, "mean_absolute_difference_as_percent_of_the_mean_size": 29.1, "mean_absolute_difference_in_changes_between_members_as_percent_of_their_mean_size": 36.8}, "PBEsol against r²SCAN+rVV10": {"on_each_member's_sign": {"agree": 3, "disagree": 1}, "on_each_pair's_order": {"agree": 6, "disagree": 0}, "mean_difference": -28.9, "mean_absolute_difference_as_percent_of_the_mean_size": 141.6, "mean_absolute_difference_in_changes_between_members_as_percent_of_their_mean_size": 121.0}, "LDA against r²SCAN+rVV10": {"on_each_member's_sign": {"agree": 1, "disagree": 3}, "on_each_pair's_order": {"agree": 6, "disagree": 0}, "mean_difference": -163.0, "mean_absolute_difference_as_percent_of_the_mean_size": 798.2, "mean_absolute_difference_in_changes_between_members_as_percent_of_their_mean_size": 466.6}, "one-shot HSE06 against r²SCAN+rVV10": {"on_each_member's_sign": {"agree": 3, "disagree": 1}, "on_each_pair's_order": {"agree": 0, "disagree": 3, "too_close_to_tell": 3}, "mean_difference": 62.6, "mean_absolute_difference_as_percent_of_the_mean_size": 306.4, "mean_absolute_difference_in_changes_between_members_as_percent_of_their_mean_size": 112.4}, "HSE06 against r²SCAN+rVV10": {"on_each_member's_sign": {"agree": 3, "disagree": 1}, "on_each_pair's_order": {"agree": 0, "disagree": 1, "too_close_to_tell": 5}, "mean_difference": 60.8, "mean_absolute_difference_as_percent_of_the_mean_size": 297.6, "mean_absolute_difference_in_changes_between_members_as_percent_of_their_mean_size": 106.0}}}, {"quantity": "the film's gap, in eV", "methods_and_checks": ["Single points, in VASP unless another code is named, on r²SCAN+rVV10 structures that the learned potential PET-MAD searched, at 0 K with static nuclei. One-shot HSE06 is HSE06's energy and levels on r²SCAN+rVV10's orbitals, without self-consistency. The crystals' ionisation energies in HSE06, one-shot or self-consistent, against 9 from photoemission on oxides and GaN: 7% off on average (our mark is 10%), and 3 are too large in size; the changes between them are 71% off (mark 50%), and 24 of 27 go the right way. This missed our marks. A search with twice the effort, from another seed, found a lower form, by over 0.02 J/m², in 3 of 34 films with an ending or moved ions that keep their phase. The largest gain was 0.09 J/m², or 8% of their mean surface energy. The records give the forms so found, but a film with no such start may have missed as much. With hydrogen on the faces, the levels depend on which of several nearly tied arrangements is lowest. In 33 of our first 94 watered films with several forms, those within 0.1 eV of each other differed by over 0.5 eV in the vacuum's step, and by up to 1.9 eV, or 30% of an ionisation energy. One-shot gaps are wider than self-consistent ones by 10% in TiO2, 32% in CeO2, and within 5% of them in our other compounds that had both."], "members": [{"member": "2 layers", "note": "Its polar shift is only rough, and can be off by up to 40% of the crystal's. It's taken from its middle cations' bonded anions alone, as the film is too thin or too rearranged for their whole cages.", "r²SCAN+rVV10": 4.85, "one-shot HSE06": 6.1, "HSE06": 6.01}, {"member": "4 layers", "note": "The bare film that its change counts from is only metastable, 0.03 J/m² over one that has left the phase, in r²SCAN+rVV10.", "r²SCAN+rVV10": 4.65, "one-shot HSE06": 5.89, "HSE06": 5.79}, {"member": "6 layers", "note": "The bare film that its change counts from is only metastable, 0.04 J/m² over one that has left the phase, in r²SCAN+rVV10.", "r²SCAN+rVV10": 4.53, "one-shot HSE06": 5.77, "HSE06": 5.66}, {"member": "8 layers", "r²SCAN+rVV10": 4.44, "one-shot HSE06": 5.68, "HSE06": 5.57}], "agreement": {"margin": 0.05, "all methods": {"on_each_member's_sign": {"agree": 4, "disagree": 0}, "on_each_pair's_order": {"agree": 6, "disagree": 0}}, "one-shot HSE06 against r²SCAN+rVV10": {"on_each_member's_sign": {"agree": 4, "disagree": 0}, "on_each_pair's_order": {"agree": 6, "disagree": 0}, "mean_difference": 1.24, "mean_absolute_difference_as_percent_of_the_mean_size": 26.9, "mean_absolute_difference_in_changes_between_members_as_percent_of_their_mean_size": 2.2}, "HSE06 against r²SCAN+rVV10": {"on_each_member's_sign": {"agree": 4, "disagree": 0}, "on_each_pair's_order": {"agree": 6, "disagree": 0}, "mean_difference": 1.14, "mean_absolute_difference_as_percent_of_the_mean_size": 24.7, "mean_absolute_difference_in_changes_between_members_as_percent_of_their_mean_size": 7.4}}}, {"quantity": "the crystal's ionisation energy through the film's faces, as their mean, in eV", "methods_and_checks": ["Single points, in VASP unless another code is named, on r²SCAN+rVV10 structures that the learned potential PET-MAD searched, at 0 K with static nuclei. One-shot HSE06 is HSE06's energy and levels on r²SCAN+rVV10's orbitals, without self-consistency. The crystals' ionisation energies in HSE06, one-shot or self-consistent, against 9 from photoemission on oxides and GaN: 7% off on average (our mark is 10%), and 3 are too large in size; the changes between them are 71% off (mark 50%), and 24 of 27 go the right way. This missed our marks. A search with twice the effort, from another seed, found a lower form, by over 0.02 J/m², in 3 of 34 films with an ending or moved ions that keep their phase. The largest gain was 0.09 J/m², or 8% of their mean surface energy. The records give the forms so found, but a film with no such start may have missed as much. With hydrogen on the faces, the levels depend on which of several nearly tied arrangements is lowest. In 33 of our first 94 watered films with several forms, those within 0.1 eV of each other differed by over 0.5 eV in the vacuum's step, and by up to 1.9 eV, or 30% of an ionisation energy. One-shot gaps are wider than self-consistent ones by 10% in TiO2, 32% in CeO2, and within 5% of them in our other compounds that had both."], "members": [{"member": "2 layers", "note": "Its polar shift is only rough, and can be off by up to 40% of the crystal's. It's taken from its middle cations' bonded anions alone, as the film is too thin or too rearranged for their whole cages.", "r²SCAN+rVV10": 6.1, "one-shot HSE06": 6.86, "HSE06": 6.84}, {"member": "4 layers", "note": "The bare film that its change counts from is only metastable, 0.03 J/m² over one that has left the phase, in r²SCAN+rVV10.", "r²SCAN+rVV10": 6.24, "one-shot HSE06": 7.0, "HSE06": 6.98}, {"member": "6 layers", "note": "The bare film that its change counts from is only metastable, 0.04 J/m² over one that has left the phase, in r²SCAN+rVV10.", "r²SCAN+rVV10": 6.25, "one-shot HSE06": 7.0, "HSE06": 6.98}, {"member": "8 layers", "r²SCAN+rVV10": 6.25, "one-shot HSE06": 7.0, "HSE06": 6.98}], "agreement": {"margin": 0.05, "all methods": {"on_each_member's_sign": {"agree": 4, "disagree": 0}, "on_each_pair's_order": {"agree": 3, "disagree": 0, "too_close_to_tell": 3}}, "one-shot HSE06 against r²SCAN+rVV10": {"on_each_member's_sign": {"agree": 4, "disagree": 0}, "on_each_pair's_order": {"agree": 3, "disagree": 0, "too_close_to_tell": 3}, "mean_difference": 0.755, "mean_absolute_difference_as_percent_of_the_mean_size": 12.2, "mean_absolute_difference_in_changes_between_members_as_percent_of_their_mean_size": 8.7}, "HSE06 against r²SCAN+rVV10": {"on_each_member's_sign": {"agree": 4, "disagree": 0}, "on_each_pair's_order": {"agree": 3, "disagree": 0, "too_close_to_tell": 3}, "mean_difference": 0.735, "mean_absolute_difference_as_percent_of_the_mean_size": 11.8, "mean_absolute_difference_in_changes_between_members_as_percent_of_their_mean_size": 8.7}}}, {"quantity": "the mean surface stress, in N/m", "methods_and_checks": ["Single points, in VASP unless another code is named, on r²SCAN+rVV10 structures that the learned potential PET-MAD searched, at 0 K with static nuclei. One-shot HSE06 is HSE06's energy and levels on r²SCAN+rVV10's orbitals, without self-consistency. It hasn't been checked against measurements. A search with twice the effort, from another seed, found a lower form, by over 0.02 J/m², in 3 of 34 films with an ending or moved ions that keep their phase. The largest gain was 0.09 J/m², or 8% of their mean surface energy. The records give the forms so found, but a film with no such start may have missed as much."], "members": [{"member": "2 layers", "note": "Its polar shift is only rough, and can be off by up to 40% of the crystal's. It's taken from its middle cations' bonded anions alone, as the film is too thin or too rearranged for their whole cages.", "r²SCAN+rVV10": -0.18}, {"member": "4 layers", "note": "The bare film that its change counts from is only metastable, 0.03 J/m² over one that has left the phase, in r²SCAN+rVV10.", "r²SCAN+rVV10": -0.33}, {"member": "6 layers", "note": "The bare film that its change counts from is only metastable, 0.04 J/m² over one that has left the phase, in r²SCAN+rVV10.", "r²SCAN+rVV10": -0.36}, {"member": "8 layers", "r²SCAN+rVV10": -0.37}]}, {"quantity": "the vacuum's level beside the polarisation's negative face, over that beside its positive one, in eV", "methods_and_checks": ["Single points, in VASP unless another code is named, on r²SCAN+rVV10 structures that the learned potential PET-MAD searched, at 0 K with static nuclei. One-shot HSE06 is HSE06's energy and levels on r²SCAN+rVV10's orbitals, without self-consistency. It hasn't been checked against measurements. A search with twice the effort, from another seed, found a lower form, by over 0.02 J/m², in 3 of 34 films with an ending or moved ions that keep their phase. The largest gain was 0.09 J/m², or 8% of their mean surface energy. The records give the forms so found, but a film with no such start may have missed as much. With hydrogen on the faces, the levels depend on which of several nearly tied arrangements is lowest. In 33 of our first 94 watered films with several forms, those within 0.1 eV of each other differed by over 0.5 eV in the vacuum's step, and by up to 1.9 eV, or 30% of an ionisation energy."], "members": [{"member": "2 layers", "note": "Its polar shift is only rough, and can be off by up to 40% of the crystal's. It's taken from its middle cations' bonded anions alone, as the film is too thin or too rearranged for their whole cages.", "r²SCAN+rVV10": 0.17, "r²SCAN": 0.17, "PBEsol": 0.16, "LDA": 0.15}, {"member": "4 layers", "note": "The bare film that its change counts from is only metastable, 0.03 J/m² over one that has left the phase, in r²SCAN+rVV10.", "r²SCAN+rVV10": 0.26, "r²SCAN": 0.26, "PBEsol": 0.25, "LDA": 0.24}, {"member": "6 layers", "note": "The bare film that its change counts from is only metastable, 0.04 J/m² over one that has left the phase, in r²SCAN+rVV10.", "r²SCAN+rVV10": 0.36, "r²SCAN": 0.36, "PBEsol": 0.34, "LDA": 0.33}, {"member": "8 layers", "r²SCAN+rVV10": 0.43, "r²SCAN": 0.43, "PBEsol": 0.4, "LDA": 0.4}], "agreement": {"margin": 0.05, "all methods": {"on_each_member's_sign": {"agree": 4, "disagree": 0}, "on_each_pair's_order": {"agree": 6, "disagree": 0}}, "r²SCAN against r²SCAN+rVV10": {"on_each_member's_sign": {"agree": 4, "disagree": 0}, "on_each_pair's_order": {"agree": 6, "disagree": 0}, "mean_difference": 0.0, "mean_absolute_difference_as_percent_of_the_mean_size": 0.0, "mean_absolute_difference_in_changes_between_members_as_percent_of_their_mean_size": 0.0}, "PBEsol against r²SCAN+rVV10": {"on_each_member's_sign": {"agree": 4, "disagree": 0}, "on_each_pair's_order": {"agree": 6, "disagree": 0}, "mean_difference": -0.0175, "mean_absolute_difference_as_percent_of_the_mean_size": 5.7, "mean_absolute_difference_in_changes_between_members_as_percent_of_their_mean_size": 8.0}, "LDA against r²SCAN+rVV10": {"on_each_member's_sign": {"agree": 4, "disagree": 0}, "on_each_pair's_order": {"agree": 6, "disagree": 0}, "mean_difference": -0.025, "mean_absolute_difference_as_percent_of_the_mean_size": 8.2, "mean_absolute_difference_in_changes_between_members_as_percent_of_their_mean_size": 4.5}}}, {"quantity": "the polar shift in the film's middle, as a percentage of the crystal's", "methods_and_checks": ["Single points, in VASP unless another code is named, on r²SCAN+rVV10 structures that the learned potential PET-MAD searched, at 0 K with static nuclei. One-shot HSE06 is HSE06's energy and levels on r²SCAN+rVV10's orbitals, without self-consistency. It hasn't been checked against measurements. A search with twice the effort, from another seed, found a lower form, by over 0.02 J/m², in 3 of 34 films with an ending or moved ions that keep their phase. The largest gain was 0.09 J/m², or 8% of their mean surface energy. The records give the forms so found, but a film with no such start may have missed as much. With hydrogen on the faces, the levels depend on which of several nearly tied arrangements is lowest. In 33 of our first 94 watered films with several forms, those within 0.1 eV of each other differed by over 0.5 eV in the vacuum's step, and by up to 1.9 eV, or 30% of an ionisation energy."], "members": [{"member": "2 layers", "note": "Its polar shift is only rough, and can be off by up to 40% of the crystal's. It's taken from its middle cations' bonded anions alone, as the film is too thin or too rearranged for their whole cages."}, {"member": "4 layers", "note": "The bare film that its change counts from is only metastable, 0.03 J/m² over one that has left the phase, in r²SCAN+rVV10.", "r²SCAN+rVV10": 96.0}, {"member": "6 layers", "note": "The bare film that its change counts from is only metastable, 0.04 J/m² over one that has left the phase, in r²SCAN+rVV10.", "r²SCAN+rVV10": 97.0}, {"member": "8 layers", "r²SCAN+rVV10": 98.0}]}, {"quantity": "the energy of the change from the bare film, against free H2O at 0 K, in eV for each (H2O taken up)", "methods_and_checks": ["Single points, in VASP unless another code is named, on r²SCAN+rVV10 structures that the learned potential PET-MAD searched, at 0 K with static nuclei. One-shot HSE06 is HSE06's energy and levels on r²SCAN+rVV10's orbitals, without self-consistency. r²SCAN+rVV10's adsorption energies of water, with no vibrations, against 10 heats measured on oxides' powders: 39% off on average (our mark is 25%), and 10 are too large in size; the changes between them are 59% off (mark 50%), and 26 of 33 go the right way. This missed our marks. r²SCAN+rVV10's adsorption energies of water and ammonia, with no vibrations, against 6 from thermal desorption off single faces of TiO2 and MgO: 24% off on average (our mark is 25%), and 5 are too large in size; the changes between them are 40% off (mark 50%), and 6 of 6 go the right way. This met our marks. r²SCAN+rVV10's surface energies with water, against 7 measured on powders: 62% off on average (our mark is 25%), and 0 are too large in size; the changes between them are 92% off (mark 50%), and 13 of 17 go the right way. This missed our marks. A search with twice the effort, from another seed, found a lower form, by over 0.02 J/m², in 3 of 34 films with an ending or moved ions that keep their phase. The largest gain was 0.09 J/m², or 8% of their mean surface energy. The records give the forms so found, but a film with no such start may have missed as much."], "members": [{"member": "4 layers", "note": "The bare film that its change counts from is only metastable, 0.03 J/m² over one that has left the phase, in r²SCAN+rVV10.", "r²SCAN+rVV10": -1.512, "r²SCAN": -1.334, "PBEsol": -1.346, "LDA": -1.804, "one-shot HSE06": -1.116, "HSE06": -1.119}, {"member": "6 layers", "note": "The bare film that its change counts from is only metastable, 0.04 J/m² over one that has left the phase, in r²SCAN+rVV10.", "r²SCAN+rVV10": -1.546, "r²SCAN": -1.367, "PBEsol": -1.374, "LDA": -1.829, "one-shot HSE06": -1.149, "HSE06": -1.151}, {"member": "8 layers", "r²SCAN+rVV10": -1.552, "r²SCAN": -1.373, "PBEsol": -1.379, "LDA": -1.835, "one-shot HSE06": -1.154, "HSE06": -1.156}], "agreement": {"margin": 0.03, "all methods": {"on_each_member's_sign": {"agree": 3, "disagree": 0}, "on_each_pair's_order": {"agree": 1, "disagree": 0, "too_close_to_tell": 2}}, "r²SCAN against r²SCAN+rVV10": {"on_each_member's_sign": {"agree": 3, "disagree": 0}, "on_each_pair's_order": {"agree": 2, "disagree": 0, "too_close_to_tell": 1}, "mean_difference": 0.179, "mean_absolute_difference_as_percent_of_the_mean_size": 11.6, "mean_absolute_difference_in_changes_between_members_as_percent_of_their_mean_size": null}, "PBEsol against r²SCAN+rVV10": {"on_each_member's_sign": {"agree": 3, "disagree": 0}, "on_each_pair's_order": {"agree": 1, "disagree": 0, "too_close_to_tell": 2}, "mean_difference": 0.17, "mean_absolute_difference_as_percent_of_the_mean_size": 11.1, "mean_absolute_difference_in_changes_between_members_as_percent_of_their_mean_size": null}, "LDA against r²SCAN+rVV10": {"on_each_member's_sign": {"agree": 3, "disagree": 0}, "on_each_pair's_order": {"agree": 1, "disagree": 0, "too_close_to_tell": 2}, "mean_difference": -0.286, "mean_absolute_difference_as_percent_of_the_mean_size": 18.6, "mean_absolute_difference_in_changes_between_members_as_percent_of_their_mean_size": null}, "one-shot HSE06 against r²SCAN+rVV10": {"on_each_member's_sign": {"agree": 3, "disagree": 0}, "on_each_pair's_order": {"agree": 2, "disagree": 0, "too_close_to_tell": 1}, "mean_difference": 0.397, "mean_absolute_difference_as_percent_of_the_mean_size": 25.8, "mean_absolute_difference_in_changes_between_members_as_percent_of_their_mean_size": null}, "HSE06 against r²SCAN+rVV10": {"on_each_member's_sign": {"agree": 3, "disagree": 0}, "on_each_pair's_order": {"agree": 2, "disagree": 0, "too_close_to_tell": 1}, "mean_difference": 0.395, "mean_absolute_difference_as_percent_of_the_mean_size": 25.7, "mean_absolute_difference_in_changes_between_members_as_percent_of_their_mean_size": null}}}]}